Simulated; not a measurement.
{"formula": "NiCo2RhO6", "space_group": "R3", "property": "Bader charges", "method": {"name": "r²SCAN+U (U = 2.4 eV on Ni and 2.3 eV on Co), with Bader's analysis of the density", "program": "our DFT code", "known_error": "In our tests on over 100 crystals, our DFT code's and VASP's mean charges of an element differed by 0.01 e in the median, and by about 0.3 e at most, in perchlorates, where our DFT code's match a calculation with all the electrons."}, "notes": ["A Bader charge is not an oxidation state: in a salt it's usually smaller, and in an alloy it also counts how the atoms share the space.", "Our own script averages the atoms' charges, and gives any maximum of the density on a bond between two like atoms of a non-metal or metalloid to those atoms.", "Electrons between the atoms, as in an electride, count as an atom's unless the density has a maximum there.", "The remaining notes are on the crystal's structure and ground state.", "r²SCAN+U can choose the wrong magnetic order, or give one to a crystal that really has none."], "caution": "The crystal's structure or ground state is in some doubt; see the notes after the results.", "structure": {"cell": {"a": 4.974, "c": 13.493}, "sites": [["Ni", "3a", 0, 0, 0], ["Co", "3a", 0, 0, 0.1976], ["Co", "3a", 0, 0, 0.7125], ["Rh", "3a", 0, 0, 0.5116], ["O", "9b", 0.0073, 0.3024, 0.1082], ["O", "9b", 0.0301, 0.6843, 0.2688]], "relaxed_in": "r²SCAN+U (U = 2.4 eV on Ni and 2.3 eV on Co)", "starting_structure": "a calculated one from the Alexandria database"}, "values": {"mean_charges_e": {"Ni": 1.39, "Co": 1.5, "Rh": 1.68, "O": -1.01}, "mean_basin_volumes_Å3": {"Ni": 8.4, "Co": 7.8, "Rh": 10.4, "O": 10.3}}, "ground_state": {"method": "r²SCAN+U", "program": "our DFT code", "energy_above_hull_meV_per_atom": 90, "magnetic_order": "ferrimagnetic"}, "notes_on_the_results": {"notes": ["The remaining notes are on the crystal's structure and ground state.", "The crystal comes out as a metal with its U, which suits insulators: a U favours moments, and an order of charges or orbitals that would open a gap can be missed.", "The ground state leaves out spin–orbit coupling, which is strong on Rh, and can change or remove the moments, and with them the order and any gap."]}, "run_times": {"this_property": ["Our DFT code, r²SCAN+U single point with Bader charges (10 atoms, 10×10×10 k-mesh, spin-polarised): 80 s on 16 vCPUs (Intel Xeon)."]}}